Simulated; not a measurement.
{"material": "Si₀.₉₆₈₇₅Sn₀.₀₃₁₂₅/Si₀.₂₁₈₇₅Ge₀.₇₈₁₂₅ on Si₀.₇₅Ge₀.₂₅(001)", "family": "junctions of silicon, germanium and tin", "design": {"substrate": "Si0.75Ge0.25", "face": "001", "first": "Si0.96875Sn0.03125", "second": "Si0.21875Ge0.78125"}, "junction": "Si₀.₉₆₈₇₅Sn₀.₀₃₁₂₅/Si₀.₂₁₈₇₅Ge₀.₇₈₁₂₅ on Si₀.₇₅Ge₀.₂₅(001)", "substrate": "Si0.75Ge0.25", "face": "001", "method": "VASP. Each layer is strained to the substrate's lattice and relaxed in r²SCAN+rVV10. Its band edges are HSE06's, plus the shift that spin–orbit coupling gives the valence edge in r²SCAN. A superlattice of the two, relaxed in r²SCAN, lines them up. An alloy's conduction edge is the centre of its lowest unfolded valley. Its valence edge comes from the centre of its cell's three top levels, split again by the standard three-band formula, with its parents' calculated splitting under this strain and the cell's own strength of spin–orbit coupling.", "check_against_measurements": {"summary": "Against 19 measured junctions on (001), the barrier for holes missed by 0.10 eV on average, which passed narrowly. Most were measured by only one laboratory each, 17 have pure silicon as one side, and only three differ in tin, by up to 10%. The four barriers for electrons all join silicon to alloys with at most 35% germanium, so those in germanium-rich or tin alloys are unchecked, as are junctions of germanium with its tin alloys, the (110) face and the gaps.", "properties": {"barrier for holes": {"bar": "met", "least_change_taken_as_resolved": "0.2 eV"}, "barrier for electrons": {"bar": "missed, with only four measured junctions against the six needed, though those were 0.05 eV off on average", "least_change_taken_as_resolved": "0.2 eV"}}}, "limits": "The atoms are at rest and the interfaces abrupt. Each layer is taken as coherent and uniform, whether or not it could be grown so. This method's gaps are mostly too small, by up to about 0.3 eV in cubic III–V compounds, 0.5 in cubic II–VI ones and 0.9 in ZnO, so it can close a narrow gap that is really open. Against the centre of the top levels in cells of 256 atoms, in r²SCAN without spin–orbit coupling, an alloy's valence edge was mostly within 0.04 eV, but up to 0.12 too low in alloys of very unlike anions, whose highest, partly localised level lay up to 0.18 above it. The small cell also mixes the valleys, so the conduction edge can lie 0.3 eV above the cell's lowest level, and is then uncertain by about 0.1.", "definition": "A barrier is the step in energy that a carrier meets in passing from the first layer into the second, as the mean of the superlattice's two interfaces. For electrons it is the second layer's conduction edge less the first's, and for holes the first layer's valence edge less the second's.", "barriers_eV": {"HSE06": {"electrons": 0.376, "holes": -0.583}, "HSE06 with spin–orbit coupling": {"electrons": 0.376, "holes": -0.647}}, "alignment_as_calculated": "of type II, with electrons in the first layer and holes in the second, whose edges lie 0.33 eV apart", "first_layer": {"material": "Si0.96875Sn0.03125", "cell": "one special quasirandom structure of 32 atoms", "unstrained_a_by_Vegards_law_A": 5.466, "mean_strain_in_plane_percent": 0.37, "strain_along_growth_axis_percent": -0.32, "mean_tensile_stress_in_plane_GPa": 0.7, "mean_bond_lengths_A": {"Si–Si": 2.361, "Si–Sn": 2.521}, "band_gap_eV": {"HSE06": 0.998, "HSE06 with spin–orbit coupling": 0.982}, "HSE06_valleys_above_conduction_edge_eV": {"Δ": [0.08, 0.08, 0.0], "X": [0.19, 0.19, 0.11], "L": [1.03, 1.03, 1.03, 1.03], "Γ": [2.11]}, "splitting_of_top_two_valence_bands_from_its_parents_under_this_strain_eV": 0.035, "small_cells_own_highest_level_above_the_valence_edge_eV": -0.019, "structure_before_relaxing": {"cell_A": [[7.758, 0.0, 0.0], [0.0, 7.758, 0.0], [0.0, 0.0, 10.895]], "symbols": ["Si", "Si", "Si", "Si", "Si", "Si", "Si", "Si", "Si", "Si", "Si", "Si", "Si", "Si", "Si", "Si", "Si", "Si", "Si", "Si", "Si", "Si", "Si", "Si", "Si", "Si", "Si", "Si", "Si", "Sn", "Si", "Si"], "positions_A": [[0.0, 0.0, 0.681], [1.94, 0.0, 2.043], [1.94, 1.94, 3.405], [0.0, 1.94, 4.766], [0.0, 0.0, 6.128], [1.94, 0.0, 7.49], [1.94, 1.94, 8.852], [0.0, 1.94, 10.214], [0.0, 3.879, 0.681], [1.94, 3.879, 2.043], [1.94, 5.819, 3.405], [0.0, 5.819, 4.766], [0.0, 3.879, 6.128], [1.94, 3.879, 7.49], [1.94, 5.819, 8.852], [0.0, 5.819, 10.214], [3.879, 0.0, 0.681], [5.819, 0.0, 2.043], [5.819, 1.94, 3.405], [3.879, 1.94, 4.766], [3.879, 0.0, 6.128], [5.819, 0.0, 7.49], [5.819, 1.94, 8.852], [3.879, 1.94, 10.214], [3.879, 3.879, 0.681], [5.819, 3.879, 2.043], [5.819, 5.819, 3.405], [3.879, 5.819, 4.766], [3.879, 3.879, 6.128], [5.819, 3.879, 7.49], [5.819, 5.819, 8.852], [3.879, 5.819, 10.214]]}, "structure_after_relaxing": {"cell_A": [[7.758, 0.0, 0.0], [0.0, 7.758, 0.0], [0.0, 0.0, 10.897]], "symbols": ["Si", "Si", "Si", "Si", "Si", "Si", "Si", "Si", "Si", "Si", "Si", "Si", "Si", "Si", "Si", "Si", "Si", "Si", "Si", "Si", "Si", "Si", "Si", "Si", "Si", "Si", "Si", "Si", "Si", "Sn", "Si", "Si"], "positions_A": [[0.019, -0.0, 0.709], [1.94, -0.0, 2.043], [1.94, 1.92, 3.378], [0.019, 1.921, 4.74], [0.003, 0.0, 6.133], [1.94, 0.0, 7.492], [1.94, 1.937, 8.851], [0.019, 1.921, 10.244], [-0.0, 3.879, 0.682], [1.94, 3.879, 2.041], [1.94, 5.838, 3.378], [0.019, 5.838, 4.74], [0.115, 3.879, 6.03], [1.94, 3.879, 7.486], [1.94, 5.821, 8.851], [0.019, 5.838, 10.244], [3.86, -0.0, 0.709], [5.819, 0.0, 2.045], [5.819, 1.94, 3.405], [3.86, 1.921, 4.74], [3.877, 0.0, 6.133], [5.819, 0.0, 7.498], [5.819, 1.825, 8.953], [3.86, 1.921, 10.244], [3.88, 3.879, 0.682], [5.819, 3.879, 2.043], [5.819, 5.818, 3.405], [3.86, 5.838, 4.74], [3.765, 3.879, 6.03], [5.819, 3.879, 7.492], [5.819, 5.933, 8.953], [3.86, 5.838, 10.244]]}}, "second_layer": {"material": "Si0.21875Ge0.78125", "cell": "one special quasirandom structure of 32 atoms", "unstrained_a_by_Vegards_law_A": 5.602, "mean_strain_in_plane_percent": -2.07, "strain_along_growth_axis_percent": 1.36, "mean_tensile_stress_in_plane_GPa": -3.3, "mean_bond_lengths_A": {"Ge–Ge": 2.421, "Si–Ge": 2.381, "Si–Si": 2.351}, "band_gap_eV": {"HSE06": 0.792, "HSE06 with spin–orbit coupling": 0.71}, "HSE06_valleys_above_conduction_edge_eV": {"Δ": [0.0, 0.0, 0.3], "X": [0.15, 0.15, 0.41], "L": [0.26, 0.25, 0.26, 0.23], "Γ": [0.97]}, "splitting_of_top_two_valence_bands_from_its_parents_under_this_strain_eV": 0.115, "small_cells_own_highest_level_above_the_valence_edge_eV": -0.001, "structure_before_relaxing": {"cell_A": [[7.758, 0.0, 0.0], [0.0, 7.758, 0.0], [0.0, 0.0, 11.427]], "symbols": ["Ge", "Si", "Ge", "Si", "Ge", "Si", "Ge", "Si", "Ge", "Ge", "Si", "Ge", "Ge", "Ge", "Ge", "Ge", "Si", "Si", "Ge", "Ge", "Ge", "Ge", "Ge", "Ge", "Ge", "Ge", "Ge", "Ge", "Ge", "Ge", "Ge", "Ge"], "positions_A": [[0.0, 0.0, 0.714], [1.94, 0.0, 2.142], [1.94, 1.94, 3.571], [0.0, 1.94, 4.999], [0.0, 0.0, 6.427], [1.94, 0.0, 7.856], [1.94, 1.94, 9.284], [0.0, 1.94, 10.712], [0.0, 3.879, 0.714], [1.94, 3.879, 2.142], [1.94, 5.819, 3.571], [0.0, 5.819, 4.999], [0.0, 3.879, 6.427], [1.94, 3.879, 7.856], [1.94, 5.819, 9.284], [0.0, 5.819, 10.712], [3.879, 0.0, 0.714], [5.819, 0.0, 2.142], [5.819, 1.94, 3.571], [3.879, 1.94, 4.999], [3.879, 0.0, 6.427], [5.819, 0.0, 7.856], [5.819, 1.94, 9.284], [3.879, 1.94, 10.712], [3.879, 3.879, 0.714], [5.819, 3.879, 2.142], [5.819, 5.819, 3.571], [3.879, 5.819, 4.999], [3.879, 3.879, 6.427], [5.819, 3.879, 7.856], [5.819, 5.819, 9.284], [3.879, 5.819, 10.712]]}, "structure_after_relaxing": {"cell_A": [[7.758, 0.0, 0.0], [0.0, 7.758, 0.0], [0.0, 0.0, 11.357]], "symbols": ["Ge", "Si", "Ge", "Si", "Ge", "Si", "Ge", "Si", "Ge", "Ge", "Si", "Ge", "Ge", "Ge", "Ge", "Ge", "Si", "Si", "Ge", "Ge", "Ge", "Ge", "Ge", "Ge", "Ge", "Ge", "Ge", "Ge", "Ge", "Ge", "Ge", "Ge"], "positions_A": [[0.004, 0.022, 0.737], [1.956, -0.017, 2.13], [1.917, 1.908, 3.545], [0.004, 1.923, 4.958], [0.03, 0.023, 6.383], [1.931, 0.008, 7.807], [1.917, 1.905, 9.238], [0.01, 1.925, 10.658], [0.01, 3.854, 0.686], [1.932, 3.897, 2.153], [1.938, 5.848, 3.516], [0.029, 5.836, 4.934], [0.004, 3.858, 6.346], [1.935, 3.873, 7.813], [1.939, 5.854, 9.211], [0.004, 5.83, 10.653], [3.875, 0.002, 0.764], [5.802, 0.008, 2.108], [5.842, 1.903, 3.55], [3.876, 1.929, 4.963], [3.849, 0.001, 6.411], [5.826, 0.004, 7.803], [5.841, 1.931, 9.263], [3.87, 1.901, 10.681], [3.871, 3.878, 0.715], [5.827, 3.871, 2.129], [5.819, 5.854, 3.52], [3.849, 5.832, 4.939], [3.876, 3.88, 6.376], [5.823, 3.875, 7.808], [5.818, 5.826, 9.234], [3.874, 5.858, 10.676]]}}, "superlattice_before_relaxing": {"cell_A": [[7.758, 0.0, 0.0], [0.0, 7.758, 0.0], [0.0, 0.0, 33.381]], "symbols": ["Si", "Si", "Si", "Si", "Si", "Si", "Si", "Si", "Si", "Si", "Si", "Si", "Si", "Si", "Si", "Si", "Si", "Si", "Si", "Si", "Si", "Si", "Si", "Si", "Si", "Si", "Si", "Si", "Si", "Sn", "Si", "Si", "Si", "Si", "Si", "Si", "Si", "Si", "Si", "Si", "Si", "Si", "Si", "Si", "Si", "Si", "Si", "Si", "Ge", "Si", "Ge", "Si", "Ge", "Si", "Ge", "Si", "Ge", "Ge", "Si", "Ge", "Ge", "Ge", "Ge", "Ge", "Si", "Si", "Ge", "Ge", "Ge", "Ge", "Ge", "Ge", "Ge", "Ge", "Ge", "Ge", "Ge", "Ge", "Ge", "Ge", "Ge", "Si", "Ge", "Si", "Ge", "Ge", "Si", "Ge", "Si", "Si", "Ge", "Ge", "Ge", "Ge", "Ge", "Ge"], "positions_A": [[0.019, 0.0, 0.709], [1.94, 0.0, 2.043], [1.94, 1.92, 3.378], [0.019, 1.921, 4.74], [0.003, 0.0, 6.133], [1.94, 0.0, 7.492], [1.94, 1.937, 8.851], [0.019, 1.921, 10.244], [7.758, 3.879, 0.682], [1.94, 3.879, 2.041], [1.94, 5.838, 3.378], [0.019, 5.838, 4.74], [0.115, 3.879, 6.03], [1.94, 3.879, 7.486], [1.94, 5.821, 8.851], [0.019, 5.838, 10.244], [3.86, 0.0, 0.709], [5.819, 0.0, 2.045], [5.819, 1.94, 3.405], [3.86, 1.921, 4.74], [3.877, 0.0, 6.133], [5.819, 0.0, 7.498], [5.819, 1.825, 8.953], [3.86, 1.921, 10.244], [3.88, 3.879, 0.682], [5.819, 3.879, 2.043], [5.819, 5.818, 3.405], [3.86, 5.838, 4.74], [3.765, 3.879, 6.03], [5.819, 3.879, 7.492], [5.819, 5.933, 8.953], [3.86, 5.838, 10.244], [0.019, 0.0, 11.606], [1.94, 0.0, 12.94], [1.94, 1.92, 14.275], [0.019, 1.921, 15.637], [7.758, 3.879, 11.579], [1.94, 3.879, 12.938], [1.94, 5.838, 14.275], [0.019, 5.838, 15.637], [3.86, 0.0, 11.606], [5.819, 0.0, 12.943], [5.819, 1.94, 14.302], [3.86, 1.921, 15.637], [3.88, 3.879, 11.579], [5.819, 3.879, 12.94], [5.819, 5.818, 14.302], [3.86, 5.838, 15.637], [0.004, 0.022, 17.083], [1.956, 7.742, 18.476], [1.917, 1.908, 19.891], [0.004, 1.923, 21.304], [0.03, 0.023, 22.729], [1.931, 0.008, 24.153], [1.917, 1.905, 25.584], [0.01, 1.925, 27.004], [0.01, 3.854, 17.032], [1.932, 3.897, 18.499], [1.938, 5.848, 19.862], [0.029, 5.836, 21.28], [0.004, 3.858, 22.692], [1.935, 3.873, 24.159], [1.939, 5.854, 25.557], [0.004, 5.83, 26.999], [3.875, 0.002, 17.11], [5.802, 0.008, 18.453], [5.842, 1.903, 19.895], [3.876, 1.929, 21.309], [3.849, 0.001, 22.756], [5.826, 0.004, 24.149], [5.841, 1.931, 25.609], [3.87, 1.901, 27.027], [3.871, 3.878, 17.061], [5.827, 3.871, 18.475], [5.819, 5.854, 19.866], [3.849, 5.832, 21.285], [3.876, 3.88, 22.722], [5.823, 3.875, 24.154], [5.818, 5.826, 25.58], [3.874, 5.858, 27.022], [0.004, 0.022, 28.44], [1.956, 7.742, 29.833], [1.917, 1.908, 31.248], [0.004, 1.923, 32.66], [0.01, 3.854, 28.389], [1.932, 3.897, 29.856], [1.938, 5.848, 31.219], [0.029, 5.836, 32.637], [3.875, 0.002, 28.467], [5.802, 0.008, 29.81], [5.842, 1.903, 31.252], [3.876, 1.929, 32.666], [3.871, 3.878, 28.418], [5.827, 3.871, 29.832], [5.819, 5.854, 31.223], [3.849, 5.832, 32.642]]}, "superlattice_after_relaxing": {"cell_A": [[7.758, 0.0, 0.0], [0.0, 7.758, 0.0], [0.0, 0.0, 33.381]], "symbols": ["Si", "Si", "Si", "Si", "Si", "Si", "Si", "Si", "Si", "Si", "Si", "Si", "Si", "Si", "Si", "Si", "Si", "Si", "Si", "Si", "Si", "Si", "Si", "Si", "Si", "Si", "Si", "Si", "Si", "Sn", "Si", "Si", "Si", "Si", "Si", "Si", "Si", "Si", "Si", "Si", "Si", "Si", "Si", "Si", "Si", "Si", "Si", "Si", "Ge", "Si", "Ge", "Si", "Ge", "Si", "Ge", "Si", "Ge", "Ge", "Si", "Ge", "Ge", "Ge", "Ge", "Ge", "Si", "Si", "Ge", "Ge", "Ge", "Ge", "Ge", "Ge", "Ge", "Ge", "Ge", "Ge", "Ge", "Ge", "Ge", "Ge", "Ge", "Si", "Ge", "Si", "Ge", "Ge", "Si", "Ge", "Si", "Si", "Ge", "Ge", "Ge", "Ge", "Ge", "Ge"], "positions_A": [[-0.01, 0.02, 0.68], [1.935, 0.003, 2.001], [1.939, 1.911, 3.367], [0.021, 1.918, 4.736], [0.002, 0.001, 6.135], [1.939, 0.0, 7.493], [1.939, 1.938, 8.852], [0.024, 1.92, 10.252], [7.76, 3.86, 0.672], [1.933, 3.876, 2.042], [1.932, 5.848, 3.361], [0.023, 5.841, 4.741], [0.117, 3.878, 6.028], [1.94, 3.879, 7.485], [1.939, 5.821, 8.852], [0.023, 5.838, 10.253], [3.889, -0.007, 0.7], [5.822, -0.003, 2.053], [5.819, 1.942, 3.404], [3.858, 1.919, 4.736], [3.877, -0.001, 6.132], [5.819, -0.0, 7.502], [5.819, 1.824, 8.96], [3.856, 1.919, 10.248], [3.877, 3.888, 0.703], [5.825, 3.883, 2.041], [5.825, 5.817, 3.409], [3.856, 5.84, 4.73], [3.762, 3.881, 6.025], [5.818, 3.88, 7.493], [5.819, 5.935, 8.961], [3.856, 5.84, 10.249], [0.032, 0.0, 11.62], [1.941, -0.001, 12.985], [1.944, 1.942, 14.31], [0.0, 1.933, 15.638], [7.759, 3.879, 11.591], [1.946, 3.88, 12.947], [1.947, 5.816, 14.313], [-0.006, 5.824, 15.629], [3.847, 0.001, 11.616], [5.817, 0.002, 12.93], [5.814, 1.93, 14.298], [3.879, 1.91, 15.661], [3.878, 3.878, 11.579], [5.812, 3.877, 12.944], [5.811, 5.828, 14.289], [3.885, 5.848, 15.663], [0.003, -0.006, 17.045], [1.96, 7.737, 18.439], [1.916, 1.907, 19.857], [0.006, 1.922, 21.281], [0.032, 0.024, 22.715], [1.93, 0.009, 24.147], [1.916, 1.902, 25.585], [0.012, 1.923, 27.012], [-0.003, 3.884, 17.009], [1.936, 3.902, 18.464], [1.945, 5.85, 19.837], [0.032, 5.838, 21.258], [0.004, 3.857, 22.676], [1.934, 3.87, 24.153], [1.939, 5.855, 25.555], [0.007, 5.832, 27.008], [3.876, 0.002, 17.055], [5.798, 0.004, 18.42], [5.844, 1.898, 19.87], [3.874, 1.927, 21.286], [3.847, 0.004, 22.747], [5.827, 0.005, 24.142], [5.843, 1.93, 25.612], [3.869, 1.898, 27.035], [3.882, 3.877, 17.02], [5.823, 3.875, 18.461], [5.813, 5.86, 19.849], [3.847, 5.834, 21.274], [3.875, 3.878, 22.709], [5.824, 3.873, 24.148], [5.819, 5.826, 25.582], [3.872, 5.86, 27.03], [0.006, 0.024, 28.459], [1.957, 7.742, 29.861], [1.919, 1.907, 31.285], [-0.006, 1.93, 32.696], [0.016, 3.853, 28.399], [1.932, 3.896, 29.882], [1.937, 5.849, 31.251], [0.02, 5.829, 32.671], [3.873, 0.001, 28.485], [5.801, 0.009, 29.832], [5.84, 1.913, 31.269], [3.886, 1.937, 32.71], [3.866, 3.878, 28.429], [5.828, 3.869, 29.835], [5.821, 5.844, 31.234], [3.859, 5.823, 32.671]]}, "run_times": ["r²SCAN+rVV10 relaxation of a strained layer in VASP, 2 runs (32 atoms): 845 to 1,179 s each on 16 vCPUs (AMD EPYC, Intel Xeon).", "r²SCAN and HSE06 levels of a strained layer in VASP, 2 runs (32 atoms): 364 to 2,185 s each on 16 vCPUs (AMD EPYC, Intel Xeon).", "r²SCAN levels of a strained layer, without and with spin–orbit coupling, in VASP, 2 runs (32 atoms): 215 to 1,201 s each on 16 vCPUs (Intel Xeon).", "r²SCAN relaxation of the superlattice in VASP (96 atoms): 5,932 s on 60 vCPUs (AMD EPYC)."]}